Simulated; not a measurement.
{"formula": "LaMg2CuAu4", "space_group": "R-3m", "property": "plasma frequency and Fermi velocity", "method": {"name": "r²SCAN", "program": "The DFT code and BoltzTraP2 26.3.1", "known_error": "In our tests on 28 metals, its plasma frequencies missed the measured ones by 13% in the median and were mostly too high, most of all in the magnets Fe and FeSn, at 1.7 and 2.6 times the measured."}, "notes": ["BoltzTraP2 interpolated the bands from 396 irreducible k-points. The sums over the Fermi surface are at 300 K, without spin–orbit coupling. The plasma frequency is Drude's, unscreened. All electrons are taken to have one mean free path λ, which isn't calculated. Correlations that make electrons heavier are left out."], "values": {"plasma_frequency_eV": 4.91, "rms_fermi_velocity_1e5_m_per_s": 6.61, "resistivity_times_mean_free_path_1e-16_ohm_m2": 14.7, "lowest_plasma_frequency_eV": 3.6, "highest_plasma_frequency_eV": 5.45, "resistivity_times_mean_free_path_along_best_axis_1e-16_ohm_m2": 12.4, "resistivity_times_mean_free_path_along_worst_axis_1e-16_ohm_m2": 23.4}, "structure": {"cell": {"a": 4.516, "c": 26.897}, "sites": [["La", "3a", 0, 0, 0], ["Mg", "6c", 0, 0, 0.2328], ["Cu", "3b", 0, 0, 0.5], ["Au", "6c", 0, 0, 0.1304], ["Au", "6c", 0, 0, 0.4014]], "relaxed_in": "r²SCAN", "starting_structure": "a calculated one from the Alexandria database"}, "ground_state": {"method": "r²SCAN", "program": "dft", "energy_above_hull_meV_per_atom": 97, "magnetic_order": "none"}, "notes_on_the_results": {"notes": ["The plasma frequency is 5.45 eV in the ab plane and 3.60 along c, with a root mean square of 4.91. On their own k-mesh, these sums have 0.42 states per eV and atom at the Fermi level.", "The resistivity times λ is 12.4 × 10⁻¹⁶ Ω m² in the ab plane and 23.4 along c, with a harmonic mean of 14.7."]}, "run_times": {"this_property": ["r²SCAN single point with band energies (8 atoms, 338 k-points, bands at 58 k-points): 13 s on 4 vCPUs (AMD EPYC).", "r²SCAN single point with band energies, 4 runs (8 atoms, 338 k-points): from 9 s (bands at 144 k-points) to 17 s (bands at 320 k-points) on 16 vCPUs (AMD EPYC), summing to 53 s.", "BoltzTraP2, band interpolation and Boltzmann transport, 3 runs (8 atoms): from 7 s (5 bands, 58 irreducible k-points) to 10 s (6 bands, 396 irreducible k-points) on 4 vCPUs (AMD EPYC), summing to 26 s.", "Together these used 17 vCPU-minutes."]}}